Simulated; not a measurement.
{"formula": "ScHfZrAl", "space_group": "Pmmm", "property": "optical response and colour of a metal", "method": {"name": "r²SCAN", "program": "dft", "known_error": "In our tests on 21 metals, its reflectance near 633 nm missed the measured one by 4 percentage points in the median, but by 19 to 28 in copper, TiN and AuAl₂, and in an earlier test by 38 in VN."}, "notes": ["The spectrum is that of independent particles, without local fields or spin–orbit coupling. The free electrons' damping isn't calculated, but taken as 0.1 eV. The transitions between bands are smeared by 0.1 eV, and their lifetimes, which would smooth peaks and dips, are left out.", "A reflectance is a flat surface's at normal incidence, and the colour is that of its mirror reflection in daylight. They and ε are means over polarisations. The film is free-standing and has that mean ε, and the sunlight is AM1.5G. The sphere is far smaller than the wavelength, and a value for a range is a mean over photon energy.", "The lowest plasmon is taken as the first energy at which ε₁ rises through zero with an ε₂ under 2, or under 5 if that zero is sharp. The strongest peak of energy loss can lie far higher. Over 8 eV ε₁ often grazes zero, so the plasmon can be many eV wide, and another zero could have counted. Its energy hasn't been tested against measurement."], "values": {"unscreened_plasma_energy_of_free_electrons_eV": 3.35, "least_unscreened_plasma_energy_over_polarisations_eV": 3.23, "polarisation_of_plasmon_and_onset": "none, as they are those of the mean ε", "lowest_plasmon_eV": 14.91, "interband_onset_eV": null, "reflectance_percent": {"450 nm": 56, "550 nm": 60, "633 nm": 64, "650 nm": 65}, "permittivity_at_633_nm": {"ε1": -8.7, "ε2": 23}, "interband_ε2": {"0.5 eV": 66, "0.75 eV": 50, "1 eV": 39, "1.25 eV": 36, "1.5 eV": 33, "2 eV": 22, "3 eV": 11, "5 eV": 5.6}, "plasmonic_quality_−ε1/ε2_at_633_nm": 0.37, "colour_CIELAB": {"L*": 82, "a*": 2, "b*": 4, "C*": 5}, "sunlight_absorbed_by_an_opaque_piece_percent": 38, "daylight_through_a_10_nm_film_percent": 23, "width_of_hyperbolic_range_eV": 0.0, "absorption_of_a_small_sphere_in_water_um2_per_um3": {"400 to 700 nm": 17, "700 to 1350 nm": 4.0}, "mean_interband_ε2_from_800_to_2500_nm": 43}, "structure": {"cell": {"a": 4.365, "b": 4.338, "c": 4.37}, "sites": [["Sc", "1a", 0, 0, 0], ["Hf", "1d", 0.5, 0, 0.5], ["Zr", "1f", 0.5, 0.5, 0], ["Al", "1g", 0, 0.5, 0.5]], "relaxed_in": "r²SCAN", "starting_structure": "a calculated one from the Alexandria database"}, "ground_state": {"method": "r²SCAN", "program": "dft", "energy_above_hull_meV_per_atom": 63, "magnetic_order": "none"}, "notes_on_the_results": {"notes": ["The free electrons' plasma energy is 3.35 eV (3.5 along a, 3.3 along b and 3.2 along c). The mean ε₁ first rises through zero at 1.11 eV, but with an ε₂ of 38 that is too damped to count as a plasmon. The lowest zero that is sharp, or has little loss, is the plasmon at 14.91 eV.", "Up to 8 eV, the mean ε₂ of the transitions between bands has local peaks of 13 at 3.6 eV and 8.0 at 6.7 eV. It is already over 1 at 0.3 eV, the lowest energy that is looked at, so no onset is given. A clear window, in which it stays under 1 just above the plasmon, is looked for only where the plasmon lies under 5 eV.", "At 633 nm, depending on the polarisation, it reflects 62% along a, 66% along b and 64% along c, a contrast of 4 points.", "The absorption of a small sphere of it in water has no strong, clear peak between 0.5 and 5 eV, but rises to 92 μm² per μm³ by 5 eV. The sphere's plasmon needs ε₁ near −3.5 and a small ε₂.", "From 0.73 eV to 1.78 eV, ε₁ is negative for one polarisation and positive for another, and that is the widest of several such stretches. But to count as hyperbolic it has to be larger in size than ε₂ in both, and no such range is 0.05 eV wide. Within that stretch it comes nearest at 1.52 eV, where ε is 6.6 + 29i along a, −8.9 + 38i along b and −4.7 + 33i along c."]}, "run_times": {"this_property": ["r²SCAN single point with independent-particle optics (4 atoms, 686 k-points, 67 bands, k·p interpolation between the k-points): 42 s on 4 vCPUs (AMD EPYC)."]}}